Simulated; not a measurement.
{"material": "amorphous SiO₂/largely crystalline HfO₂ with an oxide layer of 75% Nb and 25% Ba", "family": "dipole layers between amorphous silica and largely crystalline hafnia", "design": {"dopant": "Nb", "codopant": "Ba", "share": 25}, "added_cations_1e14_per_cm2": {"Ba": 1.81, "Nb": 5.44}, "method": "Learned potentials made this structure. NEP89 quenched the two films, and PET-MAD relaxed them, and then, with every mass set to 25 u, melted the middle of the stack at 5000 K, held it at 3200 K for 4.5 ps, cooled it to 1400 K in 9 ps and then to 100 K, and relaxed it. r²SCAN at 500 eV (PAW, Γ point, dipole correction) then relaxed it for up to 12 steps, towards 0.12 eV/Å. Atoms tagged 0 stayed where the potentials put them, and those tagged 2 moved as one body. The undoped stacks' and crystalline oxides' values were calculated beforehand in the DFT code, with the same PAW files. A threshold shift is the vacuum step of a blank, which is the same stack with a layer of HfO₂, less this stack's.", "check_against_measurements": "This method missed its check: for six elements, differences between mean shifts were 0.32 V off, where 0.25 was allowed and predicting no change gives 0.44. That supports a large change's direction, and not its size. The other quantities are unchecked. No measured shift was compared for Ba. No measured shift was compared for Nb.", "limits": "There is no silicon channel, gate metal or fixed charge, and the layer was put at the interface by hand. The potentials have no explicit long-range electrostatics. PET-MAD's energies favour large dipoles more than r²SCAN's do, so it probably exaggerates differences between layers. The slab's free faces can set its gap. The melt's height is fixed by an assumed volume for each oxide, which the added thickness mostly repeats.", "note": "This is one small glass. Its step scatters from glass to glass by 0.6 to 1.2 V, depending on the layer, so only the mean of many is a prediction. A state's shares are as the DFT code divides it among the atoms, and another division would give other shares.", "zero_of_the_shifts": "The blank only adds HfO₂ to HfO₂, which should shift nothing, yet its vacuum step lies 0.26 ± 0.05 V from that of the stack with no layer, for an unknown cause. So the zero of these shifts is unsure by about that much, and those from the blank were mostly more negative than the measured ones.", "threshold_shift_of_all_cells_V": {"mean": -0.672, "standard_error": 0.066, "cells": 127, "mean_from_the_stack_with_no_layer": -0.406}, "r2SCAN": {"vacuum_step_hafnia_less_silica_eV": -0.975, "slab_gap_eV": 3.774, "highest_filled_state_shares": {"O": 0.95, "Si": 0.0, "Hf": 0.04, "Ba": 0.0, "Nb": 0.0}, "lowest_empty_state_shares": {"O": 0.33, "Si": 0.0, "Hf": 0.08, "Ba": 0.0, "Nb": 0.59}, "threshold_shift_V": -0.196, "largest_force_left_eV_per_angstrom": 0.093, "dopants": {"Ba": {"effective_coordination_number": 6.77, "oxygen_bond_angstrom": 2.769, "share_of_its_oxygens_on_Si": 0.38, "share_of_its_oxygens_on_Hf": 0.38}, "Nb": {"effective_coordination_number": 4.69, "oxygen_bond_angstrom": 1.926, "share_of_its_oxygens_on_Si": 0.15, "share_of_its_oxygens_on_Hf": 0.62}}, "Si_O_Si_bridges": 45, "oxygens_on_one_Si": 6, "O_O_bonds": 0}, "structure_from_the_learned_potentials": {"cell_angstrom": [10.5, 10.5, 30.0], "elements": "O O O O O Si Si O O O O O O O Si O O Si O O O Si Si Si Si O O Si O O O Si O Si O O O O O O O Si O O O Si O Si O O Si Si O O Si O Si O O Si Si O O O Si O Si O O Si O Si Hf Hf Hf Hf Hf O O O O Hf O O Hf O Hf Hf Hf O O O O Hf O Hf O O O O O O O O O O O O O O O Hf Hf O Hf O Hf O O O Hf O Hf O O O O Hf O Hf O Hf Hf Hf O O O O O O O O O Hf O O O O O O O O O O O Ba Nb Nb O O O O Ba O O Nb Nb Nb Nb", "tags": "1110111100111110000111101000101100000110110110000100000100101100011000012121212121222121221112221112222122112112122122121111221111112122122122111111111111111111111111111", "positions_angstrom": [[3.401, 8.621, 13.196], [2.274, 8.167, 10.85], [2.27, 4.502, 10.1], [6.349, 4.383, 5.879], [6.906, 8.903, 9.49], [1.986, 8.694, 12.394], [2.842, 3.204, 10.89], [5.353, 7.544, 14.65], [3.03, 7.819, 6.231], [0.044, 4.913, 8.61], [0.026, 0.336, 10.039], [7.582, 4.739, 11.327], [8.204, 2.076, 11.948], [3.49, 3.787, 12.238], [3.824, 7.482, 14.302], [4.617, 9.996, 6.4], [5.6, 1.878, 5.885], [1.66, 4.864, 8.666], [2.139, 3.711, 7.634], [0.965, 7.758, 13.228], [7.456, 7.347, 11.556], [6.643, 6.028, 10.958], [2.49, 9.077, 9.515], [7.954, 4.515, 6.143], [4.379, 4.922, 12.931], [3.749, 8.804, 8.58], [10.024, 2.492, 7.565], [2.183, 3.877, 6.013], [6.51, 2.765, 10.063], [4.959, 3.397, 7.959], [9.309, 1.248, 18.721], [7.831, 3.181, 10.867], [3.728, 3.622, 5.583], [8.817, 10.15, 6.279], [9.662, 0.844, 5.548], [1.021, 2.878, 5.417], [1.15, 9.013, 8.578], [1.394, 10.215, 12.271], [6.426, 6.363, 9.389], [2.187, 6.271, 8.071], [7.432, 6.537, 17.035], [1.363, 0.636, 10.922], [5.723, 0.973, 8.358], [9.368, 8.573, 10.098], [2.618, 0.105, 10.025], [6.803, 7.678, 8.43], [1.872, 5.429, 5.604], [10.202, 9.527, 9.062], [5.679, 7.827, 7.261], [7.761, 9.971, 11.812], [5.149, 3.364, 6.331], [10.038, 2.383, 5.937], [9.385, 9.998, 7.781], [8.171, 4.303, 7.759], [5.798, 0.552, 6.776], [3.976, 2.387, 10.075], [9.48, 3.697, 8.507], [8.848, 3.365, 5.397], [6.59, 1.097, 13.683], [4.233, 8.568, 7.066], [7.897, 8.748, 10.788], [9.146, 3.168, 9.952], [7.244, 10.468, 6.396], [8.555, 5.945, 5.627], [9.135, 7.288, 6.346], [1.614, 2.198, 11.217], [5.277, 2.34, 9.13], [8.223, 7.359, 7.705], [0.26, 7.228, 6.524], [1.817, 6.752, 6.559], [8.934, 8.699, 5.545], [7.948, 0.746, 12.822], [0.971, 1.397, 24.167], [3.915, 4.81, 20.031], [3.565, 3.147, 23.082], [0.31, 8.676, 20.445], [8.814, 6.647, 23.058], [8.726, 6.184, 20.914], [2.449, 4.896, 22.786], [3.869, 6.731, 20.922], [7.694, 4.898, 22.774], [0.814, 4.258, 17.656], [4.936, 3.151, 24.555], [7.378, 10.141, 24.592], [6.23, 1.395, 24.178], [9.088, 10.272, 20.898], [3.566, 6.649, 23.079], [9.118, 7.482, 17.39], [8.812, 10.147, 23.058], [2.122, 3.144, 24.603], [5.831, 5.594, 19.695], [1.588, 8.41, 18.766], [3.754, 9.995, 20.881], [6.231, 4.897, 24.175], [10.18, 3.146, 24.534], [0.975, 4.894, 24.169], [7.745, 1.335, 16.127], [2.313, 5.372, 18.907], [7.816, 9.489, 17.459], [4.975, 1.403, 22.596], [4.976, 8.397, 22.595], [7.379, 6.647, 24.59], [2.121, 6.647, 24.595], [6.308, 10.183, 20.791], [7.695, 8.396, 22.771], [10.223, 1.4, 22.577], [6.716, 3.609, 16.528], [9.047, 3.311, 20.977], [10.223, 8.401, 22.579], [4.121, 8.647, 18.593], [2.812, 0.424, 17.153], [6.232, 8.394, 24.174], [10.469, 5.277, 20.431], [7.379, 3.148, 24.592], [0.974, 8.398, 24.166], [0.938, 6.849, 20.889], [3.564, 10.15, 23.078], [4.935, 10.15, 24.55], [10.14, 9.184, 16.404], [2.12, 10.147, 24.599], [2.76, 10.133, 18.986], [9.761, 6.771, 15.552], [5.035, 8.386, 20.455], [3.65, 3.12, 20.982], [10.182, 6.648, 24.533], [4.935, 6.648, 24.555], [9.358, 8.484, 19.175], [5.35, 1.465, 20.524], [1.136, 0.123, 20.186], [2.748, 7.027, 17.624], [0.679, 3.374, 19.573], [6.1, 5.185, 17.68], [8.812, 3.148, 23.059], [10.278, 1.672, 20.387], [2.447, 1.399, 22.784], [10.223, 4.895, 22.581], [7.963, 3.559, 14.197], [2.45, 8.4, 22.785], [4.973, 4.902, 22.596], [6.832, 1.164, 18.867], [10.179, 10.153, 24.532], [7.694, 1.396, 22.78], [7.671, 4.03, 18.732], [7.338, 4.632, 20.613], [10.064, 5.836, 18.446], [6.798, 8.24, 19.494], [7.75, 8.873, 14.925], [1.524, 5.784, 16.491], [4.513, 6.288, 17.327], [3.393, 5.99, 13.693], [4.04, 1.293, 19.024], [4.858, 1.833, 15.891], [6.347, 3.05, 21.013], [0.524, 5.004, 13.848], [5.294, 5.776, 11.843], [7.577, 6.274, 14.208], [3.701, 2.17, 17.264], [8.796, 10.123, 15.608], [9.157, 0.461, 13.873], [2.187, 3.105, 16.79], [4.542, 3.723, 18.301], [5.361, 4.161, 13.979], [5.418, 9.54, 16.252], [2.81, 7.709, 15.589], [9.662, 3.263, 17.041], [7.737, 9.882, 19.396], [0.902, 6.445, 14.691], [6.522, 2.759, 14.744], [8.124, 2.443, 17.681]]}, "structure_after_r2SCAN": {"cell_angstrom": [10.5, 10.5, 30.0], "elements": "O O O O O Si Si O O O O O O O Si O O Si O O O Si Si Si Si O O Si O O O Si O Si O O O O O O O Si O O O Si O Si O O Si Si O O Si O Si O O Si Si O O O Si O Si O O Si O Si Hf Hf Hf Hf Hf O O O O Hf O O Hf O Hf Hf Hf O O O O Hf O Hf O O O O O O O O O O O O O O O Hf Hf O Hf O Hf O O O Hf O Hf O O O O Hf O Hf O Hf Hf Hf O O O O O O O O O Hf O O O O O O O O O O O Ba Nb Nb O O O O Ba O O Nb Nb Nb Nb", "tags": "1110111100111110000111101000101100000110110110000100000100101100011000012121212121222121221112221112222122112112122122121111221111112122122122111111111111111111111111111", "positions_angstrom": [[3.521, 8.667, 13.116], [2.322, 8.166, 10.824], [2.267, 4.5, 10.099], [6.349, 4.383, 5.879], [6.911, 8.912, 9.479], [2.076, 8.698, 12.367], [2.857, 3.228, 10.92], [5.544, 7.637, 14.517], [3.03, 7.819, 6.231], [0.044, 4.913, 8.61], [0.036, 0.335, 10.044], [7.594, 4.748, 11.295], [8.2, 2.066, 11.911], [3.493, 3.853, 12.261], [3.996, 7.586, 14.258], [4.617, 9.996, 6.4], [5.6, 1.878, 5.885], [1.66, 4.864, 8.666], [2.139, 3.711, 7.634], [1.101, 7.723, 13.199], [7.478, 7.35, 11.536], [6.653, 6.035, 10.949], [2.493, 9.091, 9.503], [7.954, 4.515, 6.143], [4.438, 4.953, 12.953], [3.749, 8.804, 8.58], [10.024, 2.492, 7.565], [2.183, 3.877, 6.013], [6.528, 2.779, 10.035], [4.959, 3.397, 7.959], [9.56, 1.445, 18.666], [7.843, 3.188, 10.851], [3.728, 3.622, 5.583], [8.817, 10.15, 6.279], [9.662, 0.844, 5.548], [1.021, 2.878, 5.417], [1.15, 9.013, 8.578], [1.445, 10.202, 12.255], [6.414, 6.37, 9.383], [2.187, 6.271, 8.071], [7.661, 6.749, 16.999], [1.38, 0.643, 10.922], [5.723, 0.973, 8.358], [9.374, 8.57, 10.094], [2.62, 0.123, 9.998], [6.803, 7.678, 8.43], [1.872, 5.429, 5.604], [10.202, 9.527, 9.062], [5.679, 7.827, 7.261], [7.773, 9.965, 11.82], [5.149, 3.364, 6.331], [10.038, 2.383, 5.937], [9.385, 9.998, 7.781], [8.171, 4.303, 7.759], [5.798, 0.552, 6.776], [3.997, 2.411, 10.107], [9.48, 3.697, 8.507], [8.848, 3.365, 5.397], [6.716, 1.111, 13.744], [4.233, 8.568, 7.066], [7.902, 8.757, 10.779], [9.166, 3.163, 9.951], [7.244, 10.468, 6.396], [8.555, 5.945, 5.627], [9.135, 7.288, 6.346], [1.646, 2.199, 11.247], [5.28, 2.345, 9.134], [8.223, 7.359, 7.705], [0.26, 7.228, 6.524], [1.817, 6.752, 6.559], [8.934, 8.699, 5.545], [8.02, 0.748, 12.813], [1.245, 1.643, 24.107], [4.212, 5.048, 19.996], [3.839, 3.393, 23.022], [0.516, 8.919, 20.366], [9.088, 6.893, 22.999], [9.041, 6.43, 20.851], [2.723, 5.141, 22.727], [4.156, 6.973, 20.866], [7.968, 5.144, 22.715], [1.087, 4.414, 17.628], [5.21, 3.397, 24.496], [7.652, 10.387, 24.532], [6.504, 1.641, 24.119], [9.334, 10.49, 20.836], [3.84, 6.894, 23.02], [9.401, 7.574, 17.346], [9.086, 10.392, 22.998], [2.396, 3.39, 24.544], [6.125, 5.829, 19.64], [1.82, 8.635, 18.722], [4.003, 10.223, 20.84], [6.505, 5.142, 24.116], [10.454, 3.392, 24.474], [1.249, 5.14, 24.109], [8.032, 1.58, 16.035], [2.555, 5.591, 18.928], [7.982, 9.828, 17.386], [5.249, 1.649, 22.537], [5.25, 8.643, 22.536], [7.653, 6.893, 24.53], [2.395, 6.893, 24.536], [6.559, 10.458, 20.699], [7.969, 8.642, 22.712], [10.496, 1.646, 22.518], [6.965, 3.829, 16.436], [9.329, 3.545, 20.911], [10.497, 8.647, 22.519], [4.355, 8.872, 18.548], [2.988, 0.67, 17.144], [6.506, 8.64, 24.114], [10.81, 5.516, 20.402], [7.653, 3.394, 24.532], [1.248, 8.644, 24.107], [1.212, 7.116, 20.843], [3.838, 10.396, 23.019], [5.209, 10.396, 24.491], [10.324, 9.256, 16.337], [2.394, 10.393, 24.54], [3.0, 10.353, 18.968], [9.98, 6.784, 15.523], [5.296, 8.642, 20.398], [3.933, 3.345, 20.923], [10.455, 6.894, 24.474], [5.209, 6.894, 24.496], [9.585, 8.738, 19.057], [5.617, 1.762, 20.471], [1.374, 0.342, 20.149], [2.987, 7.24, 17.616], [0.973, 3.562, 19.532], [6.346, 5.38, 17.635], [9.086, 3.394, 22.999], [10.521, 1.892, 20.329], [2.721, 1.645, 22.724], [10.497, 5.141, 22.521], [8.097, 3.667, 14.046], [2.724, 8.646, 22.726], [5.247, 5.147, 22.536], [7.106, 1.491, 18.824], [10.453, 10.398, 24.473], [7.968, 1.642, 22.721], [7.941, 4.264, 18.647], [7.657, 4.881, 20.531], [10.346, 6.03, 18.409], [7.051, 8.49, 19.432], [7.935, 8.959, 14.934], [1.798, 5.967, 16.489], [4.751, 6.492, 17.333], [3.506, 6.06, 13.754], [4.302, 1.489, 18.982], [5.134, 1.941, 15.913], [6.622, 3.335, 20.976], [0.775, 4.939, 13.927], [5.301, 5.8, 11.822], [7.777, 6.367, 14.193], [3.959, 2.356, 17.242], [8.976, 10.234, 15.583], [9.284, 0.492, 13.79], [2.486, 3.342, 16.732], [4.821, 3.923, 18.284], [5.448, 4.183, 13.954], [5.579, 9.647, 16.157], [3.082, 7.912, 15.586], [9.947, 3.451, 17.009], [7.982, 10.137, 19.315], [1.127, 6.432, 14.673], [6.72, 2.847, 14.714], [8.365, 2.653, 17.612]]}, "run_times": ["melt and quench of 2 cells with the learned potential PET-MAD, 64 runs (169 atoms): 2,236 to 5,344 s each on 4 vCPUs (AMD EPYC, Intel Xeon).", "r²SCAN relaxation, 127 runs (169 atoms): 127 to 1,087 s each on 16 vCPUs (AMD EPYC, Intel Xeon).", "HSE06 single point, 4 runs (169 atoms): 777 to 958 s each on 16 vCPUs (Intel Xeon)."]}